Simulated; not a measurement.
{"subject": "A step of wet etching: the Si–N bond of Si(NH₂)₃–NHSi(NH₂)₃, attacked in water by water, helped by H₃PO₄, with 3 further water molecules", "context": "The cluster is a free molecule that stands for one site of silicon nitride, with no lattice to hold it. The etchant is met in hot phosphoric acid. Clusters and etchants are crossed systematically, so this needn't be a workable etch, and one step's rate isn't a film's etch rate.", "cluster_smiles": "N[Si](N)(N)[NH:2][Si:1](N)(N)N", "etchant_smiles": "[OH2:3].OP(O)(O)=O", "numbered_atoms": "1 is the centre, 2 leaves it, and 3 or an atom like it attacks. Protons on N, O, S and halogens are free to move, so the names are of the starting forms.", "total_charge": 0, "method": {"search": "A learned potential (OrbMol-v2), with a correction for the solvent that we fitted to DFT, searched at random for the complexes, intermediates and saddles, with protons passing directly or by way of the other molecules. It kept only paths on which the named etchant breaks the named bond, though a water may bind the centre too, and which leave the cluster's other bonds whole. So an attack by another of the molecules, on another bond or on a capping group may be faster. Most of that search ran on a quicker network that we taught to copy the potential, which then refined the lowest. All structures are closed shells, so no path by way of radicals, or of the solid's own electrons and holes, was searched.", "structures_and_vibrations": "B3LYP-D4 in PySCF, in a C-PCM continuum of water with SMD's radii (but at least 2 Å for metals), then converged the lowest candidates, followed each saddle downhill to both its ends by relaxations in short steps, and gave the vibrations, by differences of its forces. Its basis is def2-SVP on H to F, and def2-TZVP on heavier atoms without the main groups' f functions, with diffuse functions on N, chalcogens and halogens. Every structure, vibration and energy here is from DFT or beyond. ", "energies": "Final energies are single points by PySCF, in the def2-TZVPD basis with density fitting, in SMD's continuum of water at 25 °C, with SMD18's radii for Br and I and at least 2 Å for each metal. Elements past Kr have def2's scalar-relativistic core potentials, and there is no other relativity, no spin–orbit coupling and no counterpoise correction. The second continuum is C-PCM, with 1.2 times the van der Waals radii (1.32 Å for H, and at least 2.4 Å for metals) and no surface tensions. The values in a vacuum are on the same structures. There most ions with two or more negative charges don't bind their last electrons, which only the basis holds in. CCSD(T) is a composite estimate of its basis limit in a vacuum, with ωB97M-V's solvation energy added: Hartree–Fock in quadruple zeta, MP2's correlation extrapolated from triple and quadruple zeta (both by PySCF), and Psi4's DLPNO-CCSD(T) less its local MP2 in triple zeta, with its normal cut-offs, but for a tight one on pairs and looser ones on triples. The bases are jun-cc-pV(n+d)Z for H, B to F and Al to Cl, cc-pwCVnZ for the d block, and aug-cc-pwCVnZ less its highest diffuse shell for the heavier p block, with core potentials from Cu on. The d block's outer cores and the heavier p block's d shells are correlated, and other cores are frozen. On 14 small reactions of ours, the local approximation was 0.014 eV (0.6% of their mean size) from canonical CCSD(T) on average, and at most 0.04 eV (3%), and bound every complex a little too weakly.", "charges_and_bond_orders": "Charges, Wiberg's bond orders (both in intrinsic atomic orbitals) and frontier levels are ωB97M-V's in SMD. Atoms are numbered by their lines in that point's own structure, and angles are in degrees.", "free_energies": "A free energy adds to each method's energy the zero-point and thermal terms of a rigid rotor and harmonic oscillator, with Grimme's free-rotor entropy for soft modes, at 1 mol/L. Each state is the lowest arrangement that was found for it, with no symmetry number or entropy of conformers, so values are for one bond. Changes of conformer and of hydrogen bonds, the moves of protons away from an intermediate's centre or within the reactants' and products' complexes, and a metal's uptake of water are all taken to be fast.", "barriers_and_rates": "The barrier is the largest rise in free energy along the path, from the separate reactants, their complex, or any intermediate that is reached before that rise's top. B3LYP-D4, with estimated thermal terms, judges which minima off the path are so reached. But where such a minimum seemed deep enough to raise the barrier, and its way in lay within about 30 kJ/mol of that top, ωB97M-V at 25 °C settles it for all methods. Every method's barrier is along the path that is lowest by ωB97M-V, which needn't be its own lowest. Rates are Eyring's, with no tunnelling or recrossing. The continuum is that of pure water at 25 °C at every temperature, which is a rough stand-in for a hot or concentrated bath, and its own entropy is counted in the energy. Bringing molecules together costs a gas's entropy here, so a barrier from the separate reactants probably grows too fast with temperature, by roughly 15 kJ/mol in 100 K, and these rates give no reliable activation energy."}, "known_errors": "These calculations missed their check against measurements, in every method. On 31 measured rates of molecules in water, ωB97M-V's barriers are 13 kJ/mol (17%) off on average, which is over a hundredfold in rate. It orders 49 of 53 clearly different pairs of molecules' rates rightly, but its differences are about as far off as the measured ones are large. Against 19 etch rates of Si, Ge and their compounds, each taken as one site's barrier, it's 27 kJ/mol (30%) off, and orders only 16 of 21 clear pairs rightly, so it doesn't predict selectivities. Its 22 activation energies are 30 kJ/mol (51%) too low on average. No molecule tested an oxidation, fluoride's attack on Si, or any bond of Si or Ge but Si–O, and nothing tested HfO₂, ZrO₂, a low-k film or any III–V compound but AlN. For Si–N bonds, ωB97M-V's barriers are 38 kJ/mol (40%) too low on average against six etch rates of silicon nitride, and they wrongly make it faster than silica in dilute HF. Water's own path also runs in such a bath, so a barrier above water's doesn't mean that this etchant slows the step. In our own tests, three new searches in place of the one, with an earlier and less thorough way of following them up, moved 102 barriers by 4 kJ/mol (6%) on average, 13 of them by over 10, and by at most 26. Converging and vibrating the structures again in a triple-zeta basis on every atom moved 21 smaller cases' barriers by 1.2 kJ/mol (1.4%) on average, and by at most 4. The forces leave out the grid's response. Adding it, on a finer grid, moved 34 structures' free energies by 0.3 kJ/mol on average (0.4% of a typical barrier), and by at most 3.", "separate_reactants": {"about": "The zero of every level is the cluster alone at 1 mol/L, and the etchant together with its waters at 1 mol/L, each in the continuum.", "cluster": {"centre": "Si6", "centre's_charge": 1.73, "centre's_neighbours": [{"atoms": "Si6–N5", "group": "NH(Si), which leaves", "length_ang": 1.728, "bond_order": 0.76, "charge": -1.21, "hydrogen_bonds_accepted": 0}, {"atoms": "Si6–N7", "group": "NH₂", "length_ang": 1.723, "bond_order": 0.8, "charge": -1.06, "hydrogen_bonds_accepted": 0, "angle_from_the_leaving_atom": 121}, {"atoms": "Si6–N8", "group": "NH₂", "length_ang": 1.724, "bond_order": 0.79, "charge": -1.06, "hydrogen_bonds_accepted": 0, "angle_from_the_leaving_atom": 105}, {"atoms": "Si6–N9", "group": "NH₂", "length_ang": 1.728, "bond_order": 0.8, "charge": -1.06, "hydrogen_bonds_accepted": 0, "angle_from_the_leaving_atom": 104}], "highest_filled_eV": -8.994, "lowest_empty_eV": 0.73}, "etchant_with_its_waters": {"molecules": "H₃PO₄ + 4 H₂O", "highest_filled_eV": -11.133}}, "mechanism": "associative: the centre takes a new group, and the bond breaks afterwards", "lowest_path_found": [{"point": "the reactants' complex", "molecules": "Si₂H₁₅N₇²⁺ + HPO₄²⁻ + 4 H₂O", "free_energy_at_25_C_kJ_per_mol": {"ωB97M-V": -32.4, "PBE0-D3(BJ)": -48.2, "r²SCAN-D4": -44.9, "LC-ωPBE-D3(BJ)": -46.8, "ωB97M-V in C-PCM": -15.5}, "energy_without_thermal_terms_by_ωB97M-V_kJ_per_mol": -102.8, "centre": "Si6", "centre's_charge": 1.78, "centre's_neighbours": [{"atoms": "Si6–N5", "group": "NH(Si), which leaves", "length_ang": 1.716, "bond_order": 0.77, "charge": -1.21, "hydrogen_bonds_accepted": 0}, {"atoms": "Si6–N7", "group": "NH₃", "length_ang": 1.833, "bond_order": 0.54, "charge": -0.81, "hydrogen_bonds_accepted": 0, "angle_from_the_leaving_atom": 105}, {"atoms": "Si6–N8", "group": "NH₂", "length_ang": 1.693, "bond_order": 0.88, "charge": -1.04, "hydrogen_bonds_accepted": 0, "angle_from_the_leaving_atom": 117}, {"atoms": "Si6–N9", "group": "NH₂", "length_ang": 1.69, "bond_order": 0.88, "charge": -1.05, "hydrogen_bonds_accepted": 0, "angle_from_the_leaving_atom": 110}]}, {"point": "saddle 1", "what": "Between the two ends of its descents, Si6–O10 forms.", "unstable_mode_per_cm": "122i", "that_mode_mostly_changes": ["Si6–O10"], "free_energy_at_25_C_kJ_per_mol": {"ωB97M-V": -4.0, "PBE0-D3(BJ)": -15.2, "r²SCAN-D4": -14.0, "LC-ωPBE-D3(BJ)": -15.2, "ωB97M-V in C-PCM": 20.1}, "energy_without_thermal_terms_by_ωB97M-V_kJ_per_mol": -92.6, "centre": "Si6", "centre's_charge": 1.73, "centre's_neighbours": [{"atoms": "Si6–N5", "group": "NH(Si), which leaves", "length_ang": 1.722, "bond_order": 0.75, "charge": -1.2, "hydrogen_bonds_accepted": 0}, {"atoms": "Si6–N7", "group": "NH₃", "length_ang": 1.882, "bond_order": 0.53, "charge": -0.78, "hydrogen_bonds_accepted": 0, "angle_from_the_leaving_atom": 99}, {"atoms": "Si6–N8", "group": "NH₂", "length_ang": 1.707, "bond_order": 0.85, "charge": -1.02, "hydrogen_bonds_accepted": 0, "angle_from_the_leaving_atom": 114}, {"atoms": "Si6–N9", "group": "NH₂", "length_ang": 1.726, "bond_order": 0.81, "charge": -1.0, "hydrogen_bonds_accepted": 1, "angle_from_the_leaving_atom": 115}, {"atoms": "Si6–O10", "group": "OH₂", "length_ang": 2.336, "bond_order": 0.19, "charge": -0.76, "hydrogen_bonds_accepted": 0, "angle_from_the_leaving_atom": 84}]}, {"point": "intermediate 1", "what": "an adduct", "molecules": "Si₂H₁₇N₇O²⁺ + HPO₄²⁻ + 3 H₂O", "free_energy_at_25_C_kJ_per_mol": {"ωB97M-V": -25.5, "PBE0-D3(BJ)": -36.1, "r²SCAN-D4": -37.5, "LC-ωPBE-D3(BJ)": -37.2, "ωB97M-V in C-PCM": -2.2}, "energy_without_thermal_terms_by_ωB97M-V_kJ_per_mol": -115.1, "centre": "Si6", "centre's_charge": 1.71, "centre's_neighbours": [{"atoms": "Si6–N5", "group": "NH(Si), which leaves", "length_ang": 1.757, "bond_order": 0.68, "charge": -1.2, "hydrogen_bonds_accepted": 0}, {"atoms": "Si6–N7", "group": "NH₃", "length_ang": 1.994, "bond_order": 0.42, "charge": -0.76, "hydrogen_bonds_accepted": 0, "angle_from_the_leaving_atom": 90}, {"atoms": "Si6–N8", "group": "NH₂", "length_ang": 1.736, "bond_order": 0.78, "charge": -1.03, "hydrogen_bonds_accepted": 1, "angle_from_the_leaving_atom": 113}, {"atoms": "Si6–N9", "group": "NH₂", "length_ang": 1.711, "bond_order": 0.85, "charge": -1.03, "hydrogen_bonds_accepted": 0, "angle_from_the_leaving_atom": 118}, {"atoms": "Si6–O17", "group": "OH₂", "length_ang": 1.891, "bond_order": 0.42, "charge": -0.73, "hydrogen_bonds_accepted": 0, "angle_from_the_leaving_atom": 93}]}, {"point": "saddle 2", "what": "Between the two ends of its descents, H40 moves from O17 to O13.", "unstable_mode_per_cm": "649i", "that_mode_mostly_changes": ["O13–H40", "O17–H40"], "free_energy_at_25_C_kJ_per_mol": {"ωB97M-V": -31.8, "PBE0-D3(BJ)": -42.6, "r²SCAN-D4": -45.5, "LC-ωPBE-D3(BJ)": -44.6, "ωB97M-V in C-PCM": -12.2}, "energy_without_thermal_terms_by_ωB97M-V_kJ_per_mol": -108.3, "note": "By ωB97M-V, with the thermal terms, it lies under a neighbouring minimum, and so is no barrier from that side.", "centre": "Si6", "centre's_charge": 1.71, "centre's_neighbours": [{"atoms": "Si6–N5", "group": "NH(Si), which leaves", "length_ang": 1.767, "bond_order": 0.67, "charge": -1.2, "hydrogen_bonds_accepted": 0}, {"atoms": "Si6–N7", "group": "NH₃", "length_ang": 2.022, "bond_order": 0.4, "charge": -0.76, "hydrogen_bonds_accepted": 0, "angle_from_the_leaving_atom": 88}, {"atoms": "Si6–N8", "group": "NH₂", "length_ang": 1.744, "bond_order": 0.77, "charge": -1.03, "hydrogen_bonds_accepted": 1, "angle_from_the_leaving_atom": 113}, {"atoms": "Si6–N9", "group": "NH₂", "length_ang": 1.717, "bond_order": 0.84, "charge": -1.03, "hydrogen_bonds_accepted": 0, "angle_from_the_leaving_atom": 118}, {"atoms": "Si6–O17", "group": "OH₂", "length_ang": 1.826, "bond_order": 0.48, "charge": -0.79, "hydrogen_bonds_accepted": 0, "angle_from_the_leaving_atom": 94}], "other_changing_bonds": [{"atoms": "O13–H40", "length_ang": 1.232, "bond_order": 0.4}, {"atoms": "O17–H40", "length_ang": 1.187, "bond_order": 0.44}], "other_imaginary_modes_counted_as_real_per_cm": ["44i"]}, {"point": "intermediate 2", "what": "an adduct", "molecules": "Si₂H₁₆N₇O⁺ + H₂PO₄⁻ + 3 H₂O", "free_energy_at_25_C_kJ_per_mol": {"ωB97M-V": -37.6, "PBE0-D3(BJ)": -45.4, "r²SCAN-D4": -46.9, "LC-ωPBE-D3(BJ)": -45.4, "ωB97M-V in C-PCM": -21.6}, "energy_without_thermal_terms_by_ωB97M-V_kJ_per_mol": -126.6, "centre": "Si6", "centre's_charge": 1.72, "centre's_neighbours": [{"atoms": "Si6–N5", "group": "NH(Si), which leaves", "length_ang": 1.775, "bond_order": 0.66, "charge": -1.2, "hydrogen_bonds_accepted": 0}, {"atoms": "Si6–N7", "group": "NH₃", "length_ang": 2.089, "bond_order": 0.36, "charge": -0.77, "hydrogen_bonds_accepted": 0, "angle_from_the_leaving_atom": 87}, {"atoms": "Si6–N8", "group": "NH₂", "length_ang": 1.754, "bond_order": 0.75, "charge": -1.02, "hydrogen_bonds_accepted": 1, "angle_from_the_leaving_atom": 111}, {"atoms": "Si6–N9", "group": "NH₂", "length_ang": 1.721, "bond_order": 0.84, "charge": -1.03, "hydrogen_bonds_accepted": 0, "angle_from_the_leaving_atom": 118}, {"atoms": "Si6–O17", "group": "OH", "length_ang": 1.762, "bond_order": 0.56, "charge": -0.89, "hydrogen_bonds_accepted": 1, "angle_from_the_leaving_atom": 97}]}, {"point": "saddle 3", "what": "Between the two ends of its descents, H41 moves from O14 to N5.", "unstable_mode_per_cm": "933i", "that_mode_mostly_changes": ["O14–H41", "N5–H41"], "free_energy_at_25_C_kJ_per_mol": {"ωB97M-V": -22.7, "PBE0-D3(BJ)": -40.4, "r²SCAN-D4": -43.8, "LC-ωPBE-D3(BJ)": -41.3, "ωB97M-V in C-PCM": 3.1}, "energy_without_thermal_terms_by_ωB97M-V_kJ_per_mol": -100.5, "centre": "Si6", "centre's_charge": 1.73, "centre's_neighbours": [{"atoms": "Si6–N5", "group": "NH₂(Si), which leaves", "length_ang": 1.849, "bond_order": 0.57, "charge": -1.06, "hydrogen_bonds_accepted": 0}, {"atoms": "Si6–N7", "group": "NH₃", "length_ang": 2.022, "bond_order": 0.42, "charge": -0.77, "hydrogen_bonds_accepted": 0, "angle_from_the_leaving_atom": 86}, {"atoms": "Si6–N8", "group": "NH₂", "length_ang": 1.761, "bond_order": 0.74, "charge": -0.99, "hydrogen_bonds_accepted": 1, "angle_from_the_leaving_atom": 116}, {"atoms": "Si6–N9", "group": "NH₂", "length_ang": 1.716, "bond_order": 0.84, "charge": -1.03, "hydrogen_bonds_accepted": 0, "angle_from_the_leaving_atom": 117}, {"atoms": "Si6–O17", "group": "OH", "length_ang": 1.738, "bond_order": 0.58, "charge": -0.92, "hydrogen_bonds_accepted": 1, "angle_from_the_leaving_atom": 89}], "other_changing_bonds": [{"atoms": "N5–H41", "length_ang": 1.265, "bond_order": 0.45}, {"atoms": "O14–H41", "length_ang": 1.25, "bond_order": 0.39}]}, {"point": "intermediate 3", "what": "an adduct", "molecules": "Si₂H₁₆N₇O⁺ + H₂PO₄⁻ + 3 H₂O", "free_energy_at_25_C_kJ_per_mol": {"ωB97M-V": -57.0, "PBE0-D3(BJ)": -67.6, "r²SCAN-D4": -71.2, "LC-ωPBE-D3(BJ)": -67.8, "ωB97M-V in C-PCM": -40.1}, "energy_without_thermal_terms_by_ωB97M-V_kJ_per_mol": -148.3, "centre": "Si6", "centre's_charge": 1.74, "centre's_neighbours": [{"atoms": "Si6–N5", "group": "NH₂(Si), which leaves", "length_ang": 2.03, "bond_order": 0.41, "charge": -0.94, "hydrogen_bonds_accepted": 0}, {"atoms": "Si6–N7", "group": "NH₃", "length_ang": 1.968, "bond_order": 0.45, "charge": -0.77, "hydrogen_bonds_accepted": 0, "angle_from_the_leaving_atom": 177}, {"atoms": "Si6–N8", "group": "NH₂", "length_ang": 1.708, "bond_order": 0.85, "charge": -1.03, "hydrogen_bonds_accepted": 0, "angle_from_the_leaving_atom": 91}, {"atoms": "Si6–N9", "group": "NH₂", "length_ang": 1.763, "bond_order": 0.72, "charge": -0.99, "hydrogen_bonds_accepted": 1, "angle_from_the_leaving_atom": 87}, {"atoms": "Si6–O10", "group": "OH", "length_ang": 1.656, "bond_order": 0.71, "charge": -0.94, "hydrogen_bonds_accepted": 0, "angle_from_the_leaving_atom": 91}]}, {"point": "saddle 4", "what": "Between the two ends of its descents, Si6–N5 breaks.", "unstable_mode_per_cm": "32i", "that_mode_mostly_changes": ["N5–Si6"], "free_energy_at_25_C_kJ_per_mol": {"ωB97M-V": -40.2, "PBE0-D3(BJ)": -50.7, "r²SCAN-D4": -56.5, "LC-ωPBE-D3(BJ)": -46.4, "ωB97M-V in C-PCM": -25.4}, "energy_without_thermal_terms_by_ωB97M-V_kJ_per_mol": -121.1, "centre": "Si6", "centre's_charge": 1.82, "centre's_neighbours": [{"atoms": "Si6–N5", "group": "NH₂(Si), which leaves", "length_ang": 3.113, "bond_order": 0.05, "charge": -1.03, "hydrogen_bonds_accepted": 0}, {"atoms": "Si6–N7", "group": "NH₃", "length_ang": 1.848, "bond_order": 0.55, "charge": -0.79, "hydrogen_bonds_accepted": 0, "angle_from_the_leaving_atom": 171}, {"atoms": "Si6–N8", "group": "NH₂", "length_ang": 1.69, "bond_order": 0.88, "charge": -1.04, "hydrogen_bonds_accepted": 0, "angle_from_the_leaving_atom": 83}, {"atoms": "Si6–N9", "group": "NH₂", "length_ang": 1.732, "bond_order": 0.76, "charge": -1.01, "hydrogen_bonds_accepted": 1, "angle_from_the_leaving_atom": 72}, {"atoms": "Si6–O10", "group": "OH", "length_ang": 1.617, "bond_order": 0.82, "charge": -0.92, "hydrogen_bonds_accepted": 1, "angle_from_the_leaving_atom": 79}]}, {"point": "the products' complex", "molecules": "SiH₁₀N₃O₂⁺ + SiH₉N₄⁺ + HPO₄²⁻ + 2 H₂O", "free_energy_at_25_C_kJ_per_mol": {"ωB97M-V": -110.6, "PBE0-D3(BJ)": -121.2, "r²SCAN-D4": -128.4, "LC-ωPBE-D3(BJ)": -123.8, "ωB97M-V in C-PCM": -88.1}, "energy_without_thermal_terms_by_ωB97M-V_kJ_per_mol": -203.6, "centre": "Si6", "centre's_charge": 1.78, "centre's_neighbours": [{"atoms": "Si6–N5", "group": "NH₂(Si), which leaves", "length_ang": 4.741, "bond_order": 0, "charge": -1.04, "hydrogen_bonds_accepted": 0}, {"atoms": "Si6–N7", "group": "NH₃", "length_ang": 1.96, "bond_order": 0.46, "charge": -0.78, "hydrogen_bonds_accepted": 0}, {"atoms": "Si6–N8", "group": "NH₂", "length_ang": 1.713, "bond_order": 0.82, "charge": -1.05, "hydrogen_bonds_accepted": 0}, {"atoms": "Si6–N9", "group": "NH₃", "length_ang": 1.949, "bond_order": 0.45, "charge": -0.76, "hydrogen_bonds_accepted": 0}, {"atoms": "Si6–O10", "group": "OH", "length_ang": 1.678, "bond_order": 0.7, "charge": -0.92, "hydrogen_bonds_accepted": 0}, {"atoms": "Si6–O18", "group": "OH", "length_ang": 1.662, "bond_order": 0.71, "charge": -0.94, "hydrogen_bonds_accepted": 1}]}], "another_path": {"mechanism": "associative: the centre takes a new group, and the bond breaks afterwards", "points": ["the reactants' complex", {"point": "saddle 5", "what": "Between the two ends of its descents, Si6–O17 forms and H36 moves from O17 to O13.", "unstable_mode_per_cm": "53i", "that_mode_mostly_changes": ["Si6–O17"], "free_energy_at_25_C_kJ_per_mol": {"ωB97M-V": -3.7, "PBE0-D3(BJ)": -10.5, "r²SCAN-D4": -12.8, "LC-ωPBE-D3(BJ)": -12.9, "ωB97M-V in C-PCM": 22.5}, "energy_without_thermal_terms_by_ωB97M-V_kJ_per_mol": -83.9, "centre": "Si6", "centre's_charge": 1.75, "centre's_neighbours": [{"atoms": "Si6–N5", "group": "NH(Si), which leaves", "length_ang": 1.704, "bond_order": 0.79, "charge": -1.2, "hydrogen_bonds_accepted": 0}, {"atoms": "Si6–N7", "group": "NH₃", "length_ang": 1.891, "bond_order": 0.51, "charge": -0.77, "hydrogen_bonds_accepted": 0, "angle_from_the_leaving_atom": 102}, {"atoms": "Si6–N8", "group": "NH₂", "length_ang": 1.696, "bond_order": 0.87, "charge": -1.03, "hydrogen_bonds_accepted": 0, "angle_from_the_leaving_atom": 113}, {"atoms": "Si6–N9", "group": "NH₂", "length_ang": 1.718, "bond_order": 0.82, "charge": -1.01, "hydrogen_bonds_accepted": 1, "angle_from_the_leaving_atom": 112}, {"atoms": "Si6–O17", "group": "OH₂", "length_ang": 2.573, "bond_order": 0.13, "charge": -0.79, "hydrogen_bonds_accepted": 0, "angle_from_the_leaving_atom": 87}]}, "intermediate 2", "saddle 3", "intermediate 3", "saddle 4", "the products' complex"]}, "other_minima": [{"point": "intermediate 4", "what": "an adduct", "molecules": "Si₂H₁₇N₇O²⁺ + HPO₄²⁻ + 3 H₂O", "free_energy_at_25_C_kJ_per_mol": {"ωB97M-V": -81.5, "PBE0-D3(BJ)": -95.2, "r²SCAN-D4": -97.3, "LC-ωPBE-D3(BJ)": -94.9, "ωB97M-V in C-PCM": -59.6}, "energy_without_thermal_terms_by_ωB97M-V_kJ_per_mol": -179.7, "centre": "Si6", "centre's_charge": 1.74, "centre's_neighbours": [{"atoms": "Si6–N5", "group": "NH(Si), which leaves", "length_ang": 1.754, "bond_order": 0.69, "charge": -1.19, "hydrogen_bonds_accepted": 0}, {"atoms": "Si6–N7", "group": "NH₃", "length_ang": 1.959, "bond_order": 0.45, "charge": -0.77, "hydrogen_bonds_accepted": 0, "angle_from_the_leaving_atom": 93}, {"atoms": "Si6–N8", "group": "NH₃", "length_ang": 2.004, "bond_order": 0.41, "charge": -0.76, "hydrogen_bonds_accepted": 0, "angle_from_the_leaving_atom": 90}, {"atoms": "Si6–N9", "group": "NH₂", "length_ang": 1.715, "bond_order": 0.84, "charge": -1.04, "hydrogen_bonds_accepted": 0, "angle_from_the_leaving_atom": 122}, {"atoms": "Si6–O17", "group": "OH", "length_ang": 1.656, "bond_order": 0.74, "charge": -0.96, "hydrogen_bonds_accepted": 0, "angle_from_the_leaving_atom": 115}]}], "ways_into_side_wells": [{"from": "intermediate 3", "to": "an adduct", "point": "saddle 6", "what": "Between the two ends of its descents, H33 moves from O11 to N9.", "unstable_mode_per_cm": "950i", "that_mode_mostly_changes": ["N9–H33", "O11–H33"], "free_energy_at_25_C_kJ_per_mol": {"ωB97M-V": -49.5, "PBE0-D3(BJ)": -65.6, "r²SCAN-D4": -71.7, "LC-ωPBE-D3(BJ)": -64.9, "ωB97M-V in C-PCM": -27.6}, "energy_without_thermal_terms_by_ωB97M-V_kJ_per_mol": -135.7, "centre": "Si6", "centre's_charge": 1.75, "centre's_neighbours": [{"atoms": "Si6–N5", "group": "NH₂(Si), which leaves", "length_ang": 2.019, "bond_order": 0.42, "charge": -0.94, "hydrogen_bonds_accepted": 0}, {"atoms": "Si6–N7", "group": "NH₃", "length_ang": 1.96, "bond_order": 0.45, "charge": -0.77, "hydrogen_bonds_accepted": 0, "angle_from_the_leaving_atom": 177}, {"atoms": "Si6–N8", "group": "NH₂", "length_ang": 1.699, "bond_order": 0.89, "charge": -1.02, "hydrogen_bonds_accepted": 0, "angle_from_the_leaving_atom": 91}, {"atoms": "Si6–N9", "group": "NH₂", "length_ang": 1.803, "bond_order": 0.64, "charge": -0.9, "hydrogen_bonds_accepted": 1, "angle_from_the_leaving_atom": 87}, {"atoms": "Si6–O10", "group": "OH", "length_ang": 1.646, "bond_order": 0.73, "charge": -0.94, "hydrogen_bonds_accepted": 0, "angle_from_the_leaving_atom": 91}], "other_changing_bonds": [{"atoms": "N9–H33", "length_ang": 1.309, "bond_order": 0.41}, {"atoms": "O11–H33", "length_ang": 1.201, "bond_order": 0.44}]}, {"from": "an adduct", "to": "intermediate 4", "point": "saddle 7", "what": "Between the two ends of its descents, H35 moves from N5 to O11.", "unstable_mode_per_cm": "961i", "that_mode_mostly_changes": ["N5–H35", "O11–H35"], "free_energy_at_25_C_kJ_per_mol": {"ωB97M-V": -59.2, "PBE0-D3(BJ)": -72.7, "r²SCAN-D4": -76.1, "LC-ωPBE-D3(BJ)": -74.1, "ωB97M-V in C-PCM": -39.5}, "energy_without_thermal_terms_by_ωB97M-V_kJ_per_mol": -137.1, "centre": "Si6", "centre's_charge": 1.74, "centre's_neighbours": [{"atoms": "Si6–N5", "group": "NH(Si), which leaves", "length_ang": 1.801, "bond_order": 0.62, "charge": -1.09, "hydrogen_bonds_accepted": 1}, {"atoms": "Si6–N7", "group": "NH₂", "length_ang": 1.706, "bond_order": 0.86, "charge": -1.02, "hydrogen_bonds_accepted": 0, "angle_from_the_leaving_atom": 122}, {"atoms": "Si6–N8", "group": "NH₃", "length_ang": 1.972, "bond_order": 0.44, "charge": -0.76, "hydrogen_bonds_accepted": 0, "angle_from_the_leaving_atom": 89}, {"atoms": "Si6–N9", "group": "NH₃", "length_ang": 1.97, "bond_order": 0.44, "charge": -0.77, "hydrogen_bonds_accepted": 0, "angle_from_the_leaving_atom": 90}, {"atoms": "Si6–O18", "group": "OH", "length_ang": 1.649, "bond_order": 0.75, "charge": -0.95, "hydrogen_bonds_accepted": 0, "angle_from_the_leaving_atom": 113}], "other_changing_bonds": [{"atoms": "N5–H35", "length_ang": 1.321, "bond_order": 0.39}, {"atoms": "O11–H35", "length_ang": 1.194, "bond_order": 0.44}]}], "net_reaction": {"about": "That bond's reaction with the neutral reagent, between separate molecules in the continuum with no explicit water, each at 1 mol/L but for water, which is pure. Against eight measured equilibria, ωB97M-V's net reactions are 28 kJ/mol (109%) too favourable for the four in which HF replaces a borate's OH, and 6 (47%) off on average for the rest.", "smiles": "N[Si](N)(N)N[Si](N)(N)N + O >> N[Si](N)(N)N + N[Si](N)(N)O", "free_energy_at_25_C_kJ_per_mol": {"ωB97M-V": -43.6, "PBE0-D3(BJ)": -40.4, "r²SCAN-D4": -46.1, "LC-ωPBE-D3(BJ)": -39.2, "CCSD(T)": -43.1, "ωB97M-V in C-PCM": -48.2}, "energy_without_thermal_terms_by_ωB97M-V_kJ_per_mol": -26.8}, "other_saddles_or_held_points": {"about": "These are the structures' own B3LYP-D4 energies, with no thermal terms, above the reactants' complex. None is on the paths above.", "list": [{"between": ["an adduct", "an adduct"], "is_a_saddle": true, "energy_kJ_per_mol": -33.7, "changing_bonds_ang": ["N–H 1.36", "O–H 1.16"]}, {"between": ["the products' complex", "an adduct"], "is_a_saddle": true, "energy_kJ_per_mol": -27.4, "changing_bonds_ang": ["N–Si 2.89"]}, {"between": ["an adduct", "an adduct"], "is_a_saddle": true, "energy_kJ_per_mol": -26.5, "changing_bonds_ang": ["O–H 1.31", "O–H 1.12"]}, {"between": ["intermediate 4", "an adduct"], "is_a_saddle": true, "energy_kJ_per_mol": -25.9, "changing_bonds_ang": ["N–H 1.33", "O–H 1.18"]}, {"between": ["the products' complex", "an adduct"], "is_a_saddle": true, "energy_kJ_per_mol": 2.0, "changing_bonds_ang": ["N–Si 2.56", "O–H 1.42", "O–H 1.06"]}, {"between": ["an adduct", "an adduct"], "is_a_saddle": true, "energy_kJ_per_mol": 5.1, "changing_bonds_ang": ["Si–O 2.73"]}, {"between": ["intermediate 4", "intermediate 2"], "is_a_saddle": true, "energy_kJ_per_mol": 25.1, "changing_bonds_ang": ["N–H 1.31", "N–H 1.31"]}]}, "starts_in_the_search": 9064, "series": ["Si(NH₂)₃ bound to N, in which what changes is the group that leaves", "M(NH₂)₃–NHM(NH₂)₃, in which what changes is the element M", "Si(NH₂)₃–NHSi(NH₂)₃ with each etchant"], "structures_ang": {"the separate cluster": ["N 0.665 1.575 -2.107", "Si 1.224 0.614 -0.791", "N 1.332 -0.965 -1.476", "N 2.629 1.459 -0.245", "N 0.266 0.432 0.635", "Si -1.153 -0.499 0.961", "N -1.053 -2.204 1.181", "N -2.139 -0.341 -0.444", "N -1.681 0.076 2.503", "H -0.098 1.233 -2.685", "H 0.601 2.585 -1.997", "H 1.801 -1.103 -2.368", "H 1.472 -1.768 -0.868", "H 3.324 1.746 -0.932", "H 3.092 1.156 0.610", "H 0.599 0.973 1.432", "H -0.593 -2.575 2.010", "H -0.869 -2.800 0.378", "H -3.013 -0.858 -0.514", "H -2.219 0.563 -0.904", "H -1.711 1.079 2.677", "H -2.477 -0.377 2.947"], "the reactants' complex": ["N -0.391 -1.640 -1.540", "Si 0.905 -0.646 -1.971", "N 0.354 1.052 -2.378", "N 1.589 -1.171 -3.433", "N 1.878 -0.417 -0.575", "Si 1.996 -1.242 0.925", "N 0.840 -0.353 2.036", "N 3.456 -1.112 1.773", "N 1.526 -2.853 0.727", "O 0.864 2.512 1.804", "O -2.869 1.891 1.435", "P -2.063 1.097 0.273", "O -1.602 -0.241 0.876", "O -0.854 1.964 -0.115", "O -3.065 0.928 -0.853", "O -1.239 2.390 3.550", "O -3.118 -2.449 0.855", "O -2.294 0.807 -3.414", "H -0.935 -1.397 -0.708", "H -0.976 -2.046 -2.266", "H -0.455 1.036 -3.032", "H 1.078 1.664 -2.771", "H 1.948 -2.121 -3.516", "H 2.122 -0.532 -4.021", "H 2.524 0.374 -0.636", "H 1.093 0.646 2.147", "H 0.777 -0.766 2.973", "H 4.297 -1.577 1.438", "H 3.683 -0.287 2.324", "H 1.527 -3.501 1.511", "H 0.833 -3.097 0.022", "H 1.387 3.306 1.620", "H 0.252 2.375 1.018", "H -2.310 2.058 2.242", "H -0.141 -0.335 1.619", "H -2.583 -1.611 0.847", "H -0.402 2.485 3.033", "H -1.111 1.595 4.091", "H -0.031 1.506 -1.500", "H -3.174 -2.713 -0.075", "H -2.714 1.552 -3.869", "H -2.603 0.871 -2.466"], "saddle 1": ["N 0.426 2.996 -0.132", "Si 1.242 1.497 -0.248", "N 1.731 1.149 -1.985", "N 2.750 1.582 0.518", "N 0.177 0.243 0.178", "Si -1.518 0.099 -0.093", "N -2.117 0.537 1.637", "N -2.221 1.438 -0.885", "N -2.113 -1.521 -0.066", "O -0.856 -0.442 -2.267", "O 1.977 -2.241 0.204", "P 2.123 -2.322 -1.309", "O 3.007 -1.215 -1.886", "O 2.924 -3.740 -1.531", "O 0.793 -2.446 -2.051", "O -0.850 3.058 2.423", "O -0.696 -1.263 3.411", "O -0.240 -3.087 1.432", "H -0.506 3.018 -0.552", "H 0.947 3.840 -0.370", "H 2.292 1.888 -2.421", "H 0.899 0.992 -2.569", "H 2.809 1.862 1.496", "H 3.485 0.916 0.287", "H 0.664 -0.640 0.379", "H -1.784 1.479 1.922", "H -3.136 0.523 1.754", "H -2.990 1.945 -0.451", "H -2.274 1.482 -1.898", "H -2.950 -1.692 0.491", "H -2.192 -2.018 -0.950", "H -0.209 -1.221 -2.215", "H -1.550 -0.713 -2.887", "H 0.616 -2.841 0.985", "H 2.288 0.232 -2.021", "H 3.086 -3.931 -2.468", "H -1.408 3.850 2.461", "H -0.340 3.145 1.579", "H -1.175 -1.704 4.128", "H -1.714 -0.124 2.333", "H -0.918 -2.627 0.879", "H -0.482 -1.983 2.760"], "intermediate 1": ["N -1.256 1.138 -2.978", "Si -0.827 0.033 -1.754", "N -2.262 0.160 -0.612", "N -0.760 -1.611 -2.204", "N 0.507 0.542 -0.846", "Si 0.602 1.918 0.243", "N 0.744 3.160 -1.311", "N -0.954 2.599 0.606", "N 2.147 2.418 0.782", "O 2.678 -1.416 0.247", "O 0.321 -2.788 0.361", "P -0.611 -2.520 1.670", "O -1.172 -1.083 1.549", "O 0.288 -2.648 2.896", "O -1.712 -3.554 1.547", "O -2.954 -3.220 -0.911", "O 0.418 0.844 1.789", "O 2.202 -0.822 2.854", "H -0.596 1.328 -3.731", "H -2.212 1.168 -3.332", "H -2.052 -0.453 0.220", "H -2.301 1.123 -0.236", "H -0.710 -1.857 -3.191", "H -0.209 -2.248 -1.624", "H 1.189 -0.189 -0.631", "H 0.755 4.155 -1.063", "H -0.042 3.013 -1.955", "H -1.306 2.520 1.557", "H -1.243 3.485 0.200", "H 2.544 2.145 1.676", "H 2.710 3.120 0.314", "H 3.426 -2.005 0.064", "H 2.744 -1.189 1.204", "H 1.177 -2.289 0.348", "H 1.593 2.976 -1.854", "H 1.211 0.398 2.191", "H -2.310 -2.674 -1.408", "H -2.529 -3.352 -0.027", "H -3.173 -0.094 -1.006", "H -0.266 0.055 1.693", "H 1.508 -1.543 2.977", "H 2.693 -0.742 3.684"], "saddle 2": ["N -0.834 1.926 -2.738", "Si -0.514 0.517 -1.832", "N -2.103 0.343 -0.898", "N -0.212 -0.899 -2.712", "N 0.664 0.745 -0.638", "Si 0.549 1.778 0.791", "N 0.787 3.383 -0.416", "N -1.076 2.334 1.093", "N 2.001 2.217 1.595", "O 2.912 -1.850 0.109", "O 0.403 -2.775 -0.364", "P -0.569 -2.818 0.933", "O -1.155 -1.379 1.101", "O 0.274 -3.198 2.138", "O -1.676 -3.777 0.559", "O -3.287 -2.872 -1.425", "O 0.269 0.387 1.940", "O 2.149 -1.412 2.686", "H -0.133 2.262 -3.397", "H -1.770 2.099 -3.104", "H -2.198 1.166 -0.272", "H -2.954 0.232 -1.459", "H -0.025 -1.762 -2.198", "H -0.695 -1.073 -3.590", "H 1.238 -0.083 -0.480", "H 0.687 4.289 0.052", "H 0.102 3.348 -1.182", "H -1.533 2.014 1.944", "H -1.344 3.296 0.901", "H 2.564 3.029 1.363", "H 2.315 1.768 2.449", "H 3.276 -1.070 -0.335", "H 2.829 -1.602 1.060", "H 1.304 -2.390 -0.201", "H 1.709 3.374 -0.860", "H 1.059 -0.102 2.276", "H -3.923 -3.579 -1.600", "H -2.709 -3.225 -0.696", "H -2.006 -0.470 -0.251", "H -0.430 -0.483 1.535", "H 1.464 -2.141 2.586", "H 2.591 -1.548 3.537"], "intermediate 2": ["N -1.195 1.132 -3.022", "Si -0.820 0.054 -1.756", "N -2.299 0.288 -0.671", "N -0.798 -1.606 -2.161", "N 0.493 0.536 -0.815", "Si 0.576 1.872 0.351", "N 0.663 3.153 -1.298", "N -1.006 2.571 0.640", "N 2.128 2.491 0.765", "O 2.685 -1.469 0.261", "O 0.377 -2.812 0.370", "P -0.528 -2.593 1.679", "O -1.147 -1.126 1.545", "O 0.349 -2.657 2.906", "O -1.672 -3.557 1.560", "O -3.017 -3.110 -0.861", "O 0.433 0.887 1.805", "O 2.351 -0.870 2.871", "H -0.495 1.313 -3.740", "H -2.128 1.141 -3.432", "H -2.180 1.215 -0.200", "H -3.212 0.248 -1.136", "H -0.763 -1.874 -3.143", "H -0.242 -2.235 -1.579", "H 1.147 -0.214 -0.585", "H 0.662 4.150 -1.064", "H -0.128 2.981 -1.929", "H -1.347 2.522 1.598", "H -1.257 3.471 0.238", "H 2.587 2.252 1.639", "H 2.672 3.143 0.212", "H 3.442 -2.040 0.061", "H 2.771 -1.232 1.217", "H 1.252 -2.328 0.354", "H 1.506 2.973 -1.847", "H 1.242 0.460 2.148", "H -2.355 -2.592 -1.366", "H -2.571 -3.291 -0.001", "H -2.278 -0.413 0.088", "H -0.499 -0.340 1.670", "H 1.646 -1.563 3.002", "H 2.952 -0.928 3.629"], "saddle 3": ["N -2.784 2.161 1.396", "Si -1.830 0.788 1.552", "N -0.375 0.991 2.641", "N -2.696 -0.452 2.297", "N -1.071 0.383 0.010", "Si -0.114 1.598 -1.004", "N -0.658 0.468 -2.590", "N 1.541 1.146 -1.404", "N -1.001 2.897 -1.688", "O 1.062 -1.478 2.885", "O 2.410 -1.354 -0.702", "P 1.120 -2.323 -0.730", "O 0.450 -2.172 -2.087", "O 0.171 -1.768 0.389", "O 1.609 -3.705 -0.376", "O 1.972 -1.333 -4.174", "O 0.333 2.432 0.454", "O 1.745 -4.352 2.276", "H -2.565 2.905 0.738", "H -3.444 2.449 2.114", "H 0.147 0.102 2.832", "H -0.613 1.410 3.548", "H -2.238 -1.265 2.703", "H -3.659 -0.654 2.036", "H -1.825 -0.010 -0.565", "H -0.327 -0.511 -2.484", "H -1.670 0.434 -2.742", "H 2.252 1.735 -0.971", "H 1.774 1.039 -2.391", "H -1.033 3.809 -1.245", "H -1.411 2.904 -2.617", "H 0.806 -1.636 1.935", "H 1.991 -1.203 2.852", "H 2.129 -0.407 -0.921", "H -0.254 0.821 -3.463", "H 1.701 -4.131 1.310", "H 2.633 -0.739 -3.790", "H 1.444 -1.649 -3.395", "H 0.264 1.636 2.136", "H 0.890 3.214 0.340", "H -0.402 -0.676 0.187", "H 1.524 -3.508 2.709"], "intermediate 3": ["N 1.616 -3.947 -1.650", "Si 0.506 -2.661 -1.693", "N -0.914 -3.202 -2.446", "N 1.422 -1.310 -2.296", "N -0.052 -2.108 -0.065", "Si -1.515 -0.713 0.121", "N -2.883 0.681 0.364", "N -2.711 -1.916 -0.079", "N -0.770 -0.251 1.651", "O -0.977 0.058 -1.243", "O 1.511 1.155 1.511", "P 2.103 1.480 0.053", "O 2.759 0.115 -0.440", "O 3.190 2.494 0.242", "O 0.953 1.845 -0.865", "O 2.492 4.826 1.545", "O 0.348 3.370 2.763", "O -1.211 3.106 0.395", "H 1.324 -4.887 -1.394", "H 2.602 -3.795 -1.451", "H -1.799 -2.716 -2.321", "H -0.871 -3.686 -3.340", "H 0.850 -0.545 -2.655", "H 2.109 -1.558 -3.010", "H 0.769 -1.710 0.405", "H -3.484 0.568 1.187", "H -2.413 1.603 0.440", "H -3.701 -1.727 0.046", "H -2.519 -2.913 -0.073", "H -1.322 0.346 2.267", "H -0.419 -1.024 2.219", "H -0.252 0.730 -1.130", "H 0.644 0.605 1.508", "H 1.736 4.503 2.073", "H 2.233 -0.430 -1.127", "H -3.502 0.741 -0.450", "H 2.779 4.018 1.056", "H -0.296 -2.926 0.505", "H 0.150 3.240 3.702", "H 0.811 2.553 2.470", "H -0.446 2.715 -0.087", "H -0.850 3.274 1.289"], "saddle 4": ["N 2.173 -3.870 -1.802", "Si 0.754 -2.928 -1.588", "N -0.514 -3.867 -2.254", "N 1.195 -1.388 -2.297", "N 0.178 -2.468 -0.027", "Si -1.953 -0.203 0.103", "N -3.063 1.247 0.384", "N -3.015 -1.481 -0.203", "N -1.021 -0.133 1.562", "O -1.147 0.218 -1.233", "O 1.472 0.949 1.406", "P 2.034 1.389 -0.038", "O 2.673 0.083 -0.667", "O 3.126 2.386 0.207", "O 0.855 1.840 -0.883", "O 2.510 4.677 1.608", "O 0.438 3.148 2.853", "O -1.112 3.267 0.502", "H 2.179 -4.848 -1.521", "H 3.088 -3.452 -1.649", "H -1.485 -3.586 -2.139", "H -0.381 -4.356 -3.136", "H 0.394 -0.762 -2.409", "H 1.683 -1.450 -3.192", "H 0.789 -1.860 0.516", "H -3.656 1.185 1.220", "H -2.456 2.104 0.484", "H -3.803 -1.631 0.426", "H -2.644 -2.370 -0.530", "H -1.391 0.472 2.297", "H -0.806 -1.038 1.983", "H -0.358 0.838 -1.132", "H 0.559 0.508 1.392", "H 1.787 4.336 2.169", "H 2.078 -0.491 -1.300", "H -3.689 1.411 -0.414", "H 2.764 3.884 1.077", "H -0.177 -3.208 0.577", "H 0.195 2.957 3.771", "H 0.866 2.333 2.512", "H -0.395 2.853 -0.034", "H -0.724 3.304 1.402"], "the products' complex": ["N -3.411 1.538 1.499", "Si -1.880 0.881 1.838", "N -1.191 0.701 0.162", "N -0.607 1.716 2.632", "N -2.107 -0.560 2.689", "Si 2.202 -0.739 0.718", "N 2.438 -1.665 -0.993", "N 1.064 -1.922 1.208", "N 2.024 0.178 2.429", "O 3.836 -0.873 1.075", "O 0.226 -1.309 -2.698", "P 0.411 0.072 -3.340", "O 1.140 -0.186 -4.791", "O 1.430 0.928 -2.601", "O -0.913 0.769 -3.622", "O -1.861 2.541 -1.891", "O -1.823 -1.755 -1.108", "O 1.707 0.664 -0.024", "H -3.536 2.243 0.775", "H -4.099 1.651 2.241", "H -1.488 -0.203 -0.275", "H -1.498 1.448 -0.505", "H -0.217 2.544 2.180", "H -0.722 1.904 3.629", "H -2.900 -1.172 2.518", "H 1.582 -1.624 -1.595", "H 2.683 -2.653 -0.875", "H 0.551 -1.880 2.083", "H 0.683 -2.628 0.587", "H 1.094 0.621 2.562", "H 2.710 0.935 2.497", "H 4.405 -1.338 0.447", "H 2.194 -0.436 3.231", "H -1.518 1.894 -2.576", "H 0.595 -0.727 -5.385", "H 3.186 -1.250 -1.557", "H -2.813 2.603 -2.055", "H -1.348 -1.034 3.170", "H -1.077 -1.610 -1.764", "H -2.636 -1.703 -1.630", "H 1.639 0.725 -1.028", "H -0.152 0.708 0.142"], "saddle 5": ["N -1.668 1.614 -2.677", "Si -0.938 0.387 -1.765", "N -2.247 -0.045 -0.556", "N -0.553 -0.959 -2.716", "N 0.447 0.760 -0.831", "Si 0.837 2.083 0.170", "N 1.558 3.313 -1.072", "N -0.513 3.011 0.613", "N 2.267 1.806 1.079", "O 2.853 -1.083 0.872", "O 0.821 -2.460 -0.323", "P -0.360 -2.906 0.712", "O -1.000 -1.616 1.254", "O 0.298 -3.711 1.830", "O -1.322 -3.704 -0.154", "O -3.413 -2.562 -1.384", "O 0.039 0.632 2.140", "O 2.070 -2.295 3.226", "H -1.184 2.027 -3.471", "H -2.316 2.277 -2.256", "H -2.720 0.757 -0.126", "H -2.962 -0.675 -0.962", "H -1.236 -1.329 -3.373", "H -0.005 -1.705 -2.287", "H 1.131 0.003 -0.807", "H 1.815 4.220 -0.661", "H 0.894 3.510 -1.831", "H -1.153 2.709 1.340", "H -0.512 4.024 0.511", "H 3.070 2.415 0.921", "H 2.148 1.637 2.076", "H 2.711 -0.110 0.920", "H 2.664 -1.424 1.779", "H 1.556 -1.949 0.108", "H 2.406 2.946 -1.523", "H -0.313 -0.250 1.822", "H -2.645 -2.991 -0.908", "H -4.205 -2.932 -0.968", "H -1.803 -0.625 0.219", "H -0.642 0.976 2.735", "H 1.401 -2.865 2.742", "H 2.724 -2.914 3.581"], "intermediate 4": ["N -1.802 -1.419 -0.250", "Si -0.045 -1.631 -0.700", "N 0.418 -2.961 0.262", "N -0.129 -1.726 -2.423", "N 0.872 -0.280 -0.275", "Si 1.912 0.132 1.076", "N 0.737 -0.741 2.379", "N 3.182 1.021 -0.195", "N 3.200 -0.883 1.575", "O -3.126 0.638 -1.733", "O -1.939 0.156 1.942", "P -1.931 1.673 1.727", "O -3.324 2.249 2.378", "O -2.047 2.086 0.266", "O -0.777 2.339 2.465", "O -0.933 0.755 -3.487", "O 1.654 1.632 1.730", "O 0.023 2.513 -1.494", "H -1.886 -0.869 0.660", "H -2.332 -0.834 -0.935", "H -0.182 -3.784 0.313", "H 1.397 -3.242 0.276", "H 0.764 -1.883 -2.895", "H -0.811 -2.382 -2.811", "H 0.789 0.488 -0.947", "H -0.235 -0.374 2.333", "H 0.664 -1.749 2.197", "H 3.961 1.474 0.292", "H 2.710 1.758 -0.725", "H 4.134 -0.863 1.178", "H 3.109 -1.603 2.284", "H -2.783 1.204 -0.991", "H -2.473 0.761 -2.454", "H 1.068 -0.619 3.340", "H -3.401 2.047 3.324", "H 3.588 0.377 -0.880", "H -0.618 -0.141 -3.188", "H -0.866 0.760 -4.453", "H -2.317 -2.300 -0.134", "H 0.734 1.867 2.051", "H -0.272 1.983 -2.262", "H -0.684 2.372 -0.817"], "saddle 6": ["N 1.624 -3.930 -1.592", "Si 0.511 -2.652 -1.677", "N -0.920 -3.236 -2.377", "N 1.406 -1.323 -2.345", "N -0.021 -2.030 -0.059", "Si -1.495 -0.658 0.090", "N -2.871 0.716 0.329", "N -2.670 -1.884 0.019", "N -0.713 -0.129 1.627", "O -0.966 0.098 -1.273", "O 1.481 1.069 1.432", "P 2.080 1.480 0.036", "O 2.806 0.170 -0.540", "O 3.146 2.527 0.230", "O 0.942 1.854 -0.910", "O 2.437 4.767 1.648", "O 0.344 3.186 2.781", "O -1.187 3.113 0.386", "H 1.339 -4.862 -1.304", "H 2.614 -3.769 -1.418", "H -1.804 -2.741 -2.282", "H -0.881 -3.764 -3.246", "H 0.832 -0.557 -2.698", "H 2.076 -1.586 -3.069", "H 0.814 -1.615 0.373", "H -3.466 0.609 1.157", "H -2.410 1.646 0.389", "H -3.665 -1.705 0.115", "H -2.466 -2.879 -0.006", "H -1.271 0.511 2.198", "H -0.479 -0.916 2.239", "H -0.229 0.773 -1.176", "H 0.431 0.486 1.469", "H 1.696 4.403 2.171", "H 2.267 -0.394 -1.186", "H -3.498 0.757 -0.481", "H 2.726 3.987 1.112", "H -0.243 -2.828 0.549", "H 0.127 2.963 3.698", "H 0.812 2.397 2.414", "H -0.428 2.729 -0.114", "H -0.828 3.214 1.292"], "saddle 7": ["N 0.325 0.763 2.755", "Si -0.970 0.257 1.763", "N -1.811 -0.968 2.598", "N -1.960 1.570 1.245", "N -0.368 -0.419 0.225", "Si -1.412 -1.338 -0.920", "N -2.979 -1.863 -0.496", "N -2.183 0.375 -1.521", "N -0.678 -3.038 -0.249", "O 3.780 1.528 0.695", "O 0.608 1.517 -1.049", "P 1.640 1.161 -2.188", "O 2.774 0.267 -1.440", "O 1.011 0.222 -3.196", "O 2.259 2.420 -2.723", "O 1.566 3.130 0.919", "O 2.144 -2.213 -0.339", "O -0.683 -1.616 -2.373", "H 0.816 1.621 2.508", "H 0.979 0.073 3.122", "H -2.029 -0.852 3.585", "H -2.533 -1.503 2.120", "H 0.352 -3.000 -0.291", "H -1.505 2.373 0.807", "H -0.073 -0.904 -2.731", "H -3.185 -2.788 -0.131", "H -3.826 -1.334 -0.678", "H -2.947 0.255 -2.192", "H -1.482 0.972 -1.971", "H -0.933 -3.254 0.720", "H -0.973 -3.835 -0.822", "H 4.575 2.046 0.498", "H -2.661 1.906 1.904", "H 2.384 -1.354 -0.756", "H 0.155 0.595 -0.440", "H 3.203 0.744 -0.671", "H 1.161 2.633 0.163", "H 1.678 4.037 0.599", "H -2.535 0.910 -0.712", "H 2.773 -2.326 0.388", "H 3.065 2.196 0.849", "H 0.476 -0.968 0.428"]}, "run_times": ["search by a learned potential (OrbMol-v2) plus a model of solvation (42 atoms): 1,498 s on 32 vCPUs (AMD EPYC).", "convergence of saddles, with the descents to their ends, by B3LYP-D4 in C-PCM water, in PySCF, 14 runs (42 atoms): 734 to 2,619 s each on 16 vCPUs (AMD EPYC, Intel Xeon).", "relaxation of the lowest candidates by B3LYP-D4 in C-PCM water, in PySCF, 6 runs (42 atoms): 897 to 1,399 s each on 16 vCPUs (AMD EPYC, Intel Xeon).", "vibrations by B3LYP-D4 in C-PCM water, in PySCF, 26 runs (42 atoms): 1,152 to 2,420 s each on 32 vCPUs (AMD EPYC, Intel Xeon).", "def2-TZVPD single points in PySCF, in four functionals in SMD water, and in ωB97M-V also in C-PCM and a vacuum, 16 runs (42 atoms): 915 to 2,125 s each on 16 vCPUs (AMD EPYC, Intel Xeon).", "search by a learned potential (OrbMol-v2) plus a model of solvation, 5 runs (12 to 22 atoms): 99 to 636 s each on 16 vCPUs (AMD EPYC, Intel Xeon).", "relaxation of the lowest candidates by B3LYP-D4 in C-PCM water, in PySCF, 3 runs (20 to 22 atoms): 146 to 317 s each on 8 vCPUs (AMD EPYC).", "vibrations by B3LYP-D4 in C-PCM water, in PySCF, 3 runs (20 to 22 atoms): 343 to 383 s each on 16 vCPUs (AMD EPYC, Intel Xeon).", "def2-TZVPD single points in PySCF, in four functionals in SMD water, and in ωB97M-V also in C-PCM and a vacuum, 6 runs (3 to 22 atoms): 18 to 472 s each on 4 vCPUs (AMD EPYC, Intel Xeon).", "search by a learned potential (OrbMol-v2) plus a model of solvation (3 atoms): 10 s on 4 vCPUs (AMD EPYC).", "relaxation of the lowest candidates by B3LYP-D4 in C-PCM water, in PySCF, 3 runs (3 to 13 atoms): 17 to 146 s each on 4 vCPUs (AMD EPYC).", "vibrations by B3LYP-D4 in C-PCM water, in PySCF, 3 runs (3 to 13 atoms): 7 to 191 s each on 4 vCPUs (AMD EPYC)."]}